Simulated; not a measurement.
{"formula": "TiMnRh6", "space_group": "P4/mmm", "property": "magnetic ground state among collinear orders", "method": {"name": "r²SCAN", "program": "dft", "known_error": "On metals of V to Ni other than oxides and halides in our tests, it told rightly whether a magnet has a net moment or is an antiferromagnet in 82 of 96, made strong magnets' net moments 14% too large on average, and gave moments to 13 of 22 that have no magnetic order. Its competing phases and elements may have used any of our builds. Put on one zero, their energies agreed within 0.13 meV per atom in nine of ten, but about one magnetic run in fifty ended in another state."}, "notes": ["The moments are spins alone, and a site's is that within a sphere whose radius is about 0.4 of its atom's shortest bond.", "A label such as Rh2 counts that element's sites, in the structure's order.", "Plain r²SCAN's moments in the antiferromagnetic metals that we tested were about right where the measured ones are large, but 1 to 2 μB too high where those are about 2 μB or less. Plain r²SCAN also gives moments, small or large, to many metals that have no magnetic order."], "caution": "Some of these results are doubtful; see the notes after them.", "values": {"magnetic_order": "antiferromagnetic", "kind_of_order_is_decided_in_this_method": true, "net_moment_μB_per_formula_unit": 0.0, "site_moments_μB": {"Mn": [3.77, -3.77], "Rh2": [0.06, -0.06]}, "list_of_orders": [{"order": "the ground state's order (spins opposed in none of the Mn–Mn pairs at 3.82 Å and all at 5.39 Å)", "energy_meV_per_magnetic_atom": -91}, {"order": "spins opposed in none of the Mn–Mn pairs at 3.82 Å and half at 5.39 Å", "energy_meV_per_magnetic_atom": -84}, {"order": "spins opposed in all of the Mn–Mn pairs at 3.82 Å and half at 5.39 Å", "energy_meV_per_magnetic_atom": -53}, {"order": "spins opposed in all of the Mn–Mn pairs at 3.82 Å and none at 5.39 Å", "energy_meV_per_magnetic_atom": -37}, {"order": "parallel spins", "energy_meV_per_magnetic_atom": 0}]}, "structure": {"cell": {"a": 5.392, "c": 3.816}, "sites": [["Ti", "1a", 0, 0, 0], ["Mn", "1c", 0.5, 0.5, 0], ["Rh", "2f", 0, 0.5, 0], ["Rh", "4k", 0.2502, 0.2502, 0.5]], "relaxed_in": "r²SCAN", "starting_structure": "a calculated one from the Alexandria database"}, "ground_state": {"method": "r²SCAN", "program": "dft", "energy_above_hull_meV_per_atom": 4}, "notes_on_the_results": {"notes": ["By their coarse meshes of k-points, the list's energies can be several meV off.", "Spins are parallel out to 3.82 Å, and opposed in all of the Mn–Mn pairs at 5.39 Å and in all at 6.61 Å. The spins form alternating (110) layers, 3.8 Å apart.", "This is the lowest state found from six collinear starts. The list's distances and energies, per Mn, are from rougher runs with fewer k-points, on the structure relaxed from parallel spins. With the full k-points, and relaxed only where that promised a gain, this state lies 81 meV per Mn below parallel spins. Relaxing this order promised next to no gain, so its structure is the one to which the parallel start relaxed. The list leaves out further states, from −2.9 up."]}}